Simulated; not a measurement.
{"formula": "CaLu2O4", "space_group": "Pnma", "property": "surface energy and band edges", "of": {"face": "(1 0 0)", "termination": "Ca, with O at 0.31 Å beneath it as cut"}, "method": {"name": "r²SCAN on a slab, with HSE06 for the band edges that are marked so", "program": "dft", "known_error": "In our tests on ten faces, ionisation energies were on average 0.4 eV off in HSE06 and 0.8 in r²SCAN, and up to 1.1 and 1.7 too low (MgO), and seven faces' affinities 0.3 and 0.4 eV off on average, and up to 0.9 and 1.2; the surface energy is untested."}, "notes": ["Those differ slightly, which adds to the error of any difference between the runs, and can by itself fail a check.", "The band edges are the crystal's own, and leave out the face's states in the gap.", "The cut parts a slightly buckled plane of atoms, and a face that ends in the whole plane can have very different values.", "The cut breaks 15.8 Ca–O (2.50 to 2.86 Å) and 5.3 Lu–O (2.19 Å) bonds per nm², for the two new faces together.", "The slab is bare and stoichiometric. A learned potential (PET-OMat) chose its cut and starting positions, from which r²SCAN relaxed it, with its middle held. A reconstruction may have been missed.", "The remaining notes are on the crystal's structure and ground state.", "The gap in r²SCAN is typically 20 to 30% too narrow, by our tests."], "caution": "Some of these results are doubtful; see the notes after them.", "structure": {"cell": {"a": 9.692, "b": 3.285, "c": 11.549}, "sites": [["Ca", "4c", 0.2454, 0.25, 0.1489], ["Lu", "4c", 0.0769, 0.25, 0.8895], ["Lu", "4c", 0.0786, 0.25, 0.3876], ["O", "4c", 0.0781, 0.25, 0.5801], ["O", "4c", 0.2866, 0.25, 0.8185], ["O", "4c", 0.3685, 0.25, 0.5214], ["O", "4c", 0.491, 0.25, 0.2858]], "relaxed_in": "r²SCAN", "starting_structure": "a measured one from the Crystallography Open Database", "slab": {"atoms": 84, "thickness_A": 29.1, "surface_cell": {"a": 3.29, "b": 11.55, "gamma": 90.0}}}, "values": {"surface_energy_J_per_m2": 1.22, "ionisation_energy_eV": 4.43, "electron_affinity_eV": 0.39, "ionisation_energy_hse06_eV": 5.26, "electron_affinity_hse06_eV": -0.08, "gap_at_face_eV": 3.14, "empty_surface_states_below_conduction_bottom_eV": 0.9, "tensile_surface_stress_averaged_over_directions_N_per_m": -0.7, "outer_atoms_move_out_from_slab_middle_A": {"Ca": -0.29}}, "ground_state": {"method": "r²SCAN", "program": "dft", "energy_above_hull_meV_per_atom": 32, "magnetic_order": "none"}, "notes_on_the_results": {"notes": ["The lowest of the face's empty states lies only 1.29 eV under the vacuum level, and so may reach well outside the face."]}, "run_times": {"this_property": ["The learned potential PET-OMat, first guess at the structure, which DFT may not use (28 atoms): 10 s on 4 vCPUs (AMD EPYC).", "The learned potential PET-OMat, screening and relaxations of candidate slabs, 4 runs: from 1.9 min (at most 128 atoms, 1 face) to 12 min (at most 128 atoms, 13 faces) on 16 vCPUs (AMD EPYC), summing to 21 min.", "r²SCAN relaxation in a fixed cell (28 atoms, 10 k-points, cell with vacuum, 5 steps): 70 s on 4 vCPUs (Intel Xeon 6975P-C).", "r²SCAN relaxation in a fixed cell, 4 runs (10 k-points, cell with vacuum): from 47 s (56 atoms, 6 steps) to 2.1 min (84 atoms, 8 steps) on 16 vCPUs (AMD EPYC), summing to 5.4 min.", "r²SCAN single point, 6 runs: from 14 s (28 atoms, 63 k-points) to 62 s (56 atoms, 8 k-points, cell with vacuum) on 4 vCPUs, summing to 3.5 min.", "r²SCAN single point, 7 runs: from 23 s (56 atoms, 14 k-points, cell with vacuum) to 7.1 min (84 atoms, 68 k-points, cell with vacuum) on 16 vCPUs (AMD EPYC), summing to 13 min.", "r²SCAN single point with band energies, 2 runs (bands at 23 k-points, cell with vacuum): 90 s (56 atoms, 21 k-points) and 3.4 min (84 atoms, 14 k-points) on 16 vCPUs (AMD EPYC).", "r²SCAN single point with band energies, 2 runs (28 atoms, bands at 1 k-point): 13 s (12 k-points) and 14 s (24 k-points) on 4 vCPUs (AMD EPYC).", "HSE06 single point (28 atoms, 12 k-points): 27 s on 16 vCPUs (Intel Xeon).", "HSE06 single point, 2 runs (8 k-points, cell with vacuum): 4.3 min (28 atoms) and 46 min (56 atoms) on 16 vCPUs (AMD EPYC).", "Together these used 26 vCPU-hours.", "These runs were for 4 cuts of its faces together."]}}